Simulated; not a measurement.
{"title": "On ScF₃(100) at its fivefold site, one Sc atom takes 2 Cl in exchange for the surface's halide", "sort": "ligand exchange", "process": "A model of a step in thermal atomic layer etching. Materials and reagents are varied systematically, so this pair needn't be a known or workable etch.", "surface": "ScF₃(100) at its fivefold site. The reacting atom is one of the top Sc atoms, chosen for its low coordination. It starts with 5 F as neighbours, of which no F is terminal.", "notation": "Each energy is that of its equation's right side less the left, so it's negative where energy is released. What isn't in square brackets is a gas.", "series": [{"series": "On fluorides and fluorinated surfaces, a metal atom takes 2 Cl in exchange for the surface's halide", "what_changes": "the surface", "here": "ScF₃(100) at its fivefold site"}, {"series": "On ScF₃(100) at its fivefold site, one Sc atom takes 2 of an anionic ligand in exchange for the surface's halide", "what_changes": "the ligand", "here": "Cl"}, {"series": "On ScF₃(100) at its fivefold site, one Sc atom takes one Cl after another", "what_changes": "their number", "here": 2}], "method": {"slab": "The slab was cut from the crystal, at r²SCAN+rVV10's lattice, as a stoichiometric and nonpolar one whose ending the learned potential PET-MAD chose. Both its sides were relaxed in r²SCAN+rVV10 before its lowest atoms were held. For this record DFT relaxed all but the 35 held atoms of the slab's 120 (Sc₃₀F₉₀), in a periodic cell of 12.72 by 12.72 Å at 90° (1.62 nm²) that is 32.5 Å high.", "dft": "Plane-wave PAW DFT in our DFT code, with a cutoff of 570 eV (around which the plane waves fade out), the Γ point alone, Gaussian smearing of 0.02 eV and a dipole correction. Each gas is one molecule in a box, at the same cutoff. Structures were converged on r²SCAN+rVV10's own forces, to 0.03 eV/Å unless a doubt says otherwise, by our optimiser, in which a learned potential only chooses the next point. Each energy is then a single point with a search for lower electronic states, magnetic ones included. The values in HSE06-D3(BJ), rev-vdW-DF2, RPBE and ωB97M-V are such single points on r²SCAN+rVV10's structures, and not those methods' own minima or saddles. RPBE has no dispersion term, so can put a state that dispersion binds, as it does a large adsorbed molecule, far too high.", "search": "Each changed surface was searched with the potential PET-MAD-S 1.6, learned from r²SCAN without spin, with D3(BJ) added, in 144 to 528 relaxations from random starts, short hot dynamics, ligands placed anew and hops of anions. Only forms in which every ligand is whole and bonded to the reacting atom, and no other metal atom has moved by over 1.6 Å, were counted. Those counts include a deeper search, from new starts and with more moves of anions, for the surface with 2 Cl on its Sc atom and 2 F fewer and the surface without its Sc atom and 3 F. The vacancy was also searched without the limit on moves. More starts were then made from these states' forms and their relatives' (with other ligands, or more or fewer, on this slab or a like one), and most were first relaxed and ranked with a second learned potential. Such a start led DFT to the given form of [the surface with 2 Cl on its Sc atom and 2 F fewer], [the surface without its Sc atom and 3 F] and [the surface without its Sc atom and 3 F, with its other metal atoms free to change sites]. This record's counts and times leave out that ranking, and the starts that weren't kept. Molecules' shapes and spins were searched with the learned potential OrbMol-v2. DFT relaxed the lowest one or few of each, and its own lowest is given. A lower form may exist.", "crystal": "The bulk crystal is ScF₃ in the space group Pm-3m, relaxed in r²SCAN+rVV10, with a 5×5×5 mesh of k-points."}, "known_errors": ["This sort missed our check against the temperatures at which chlorosilanes and TiCl₄ begin to etch fluoride powders, which tests only an order. Over 17 cases, the energy of an atom's whole removal from one flat face in r²SCAN+rVV10 put 28 of 38 like pairs (74%) in the measured order, where the mark was 75% and chance gives 50%. Those cases rest on seven slabs, and no other ligand or sort of surface was tested.", "A search with twice the effort and another seed led DFT to a form of one of the changed surfaces over 0.1 eV lower in 11 of 46 repeated cases (by up to 1.33 eV). Those repeats were made without any deeper search. On halides, slabs with 1.5 to 2.1 times the atoms changed 12 cases' energies by 0.076 eV on average (2.1% of their mean size), and by at most 0.22. VASP, on the same structures and where it found the same total moments, changed 26 cases' energies by 0.035 eV on average (1.3% of their mean size), and by at most 0.18. A finer k-mesh changed 24 cases' energies by 0.007 eV on average (0.2% of their mean size), and by at most 0.08.", "With two or more ligands on the atom, one search alone can miss a far lower form. ", "Molecules and crystals passed our check of the changes between like cases, against measured or tabulated enthalpies, which include the vibrations that these energies lack. r²SCAN+rVV10's mean errors, with their shares of the enthalpies' mean size, were 0.17 eV (5%) for 19 sublimations of halides, 0.10 eV (9%) for 13 gaseous dimers and adducts, 0.31 eV (33%) for 9 gas reactions that each exchange two to four F for Cl (half of it from InF₃ alone) and 0.33 eV (35%) for 4 reactions that form gaseous acetylacetonates. In the first two groups its values mostly lie above the enthalpies. On r²SCAN+rVV10's structures the four shares were 4, 8, 50 and 52% in HSE06-D3(BJ); 11, 10, 39 and 46% in rev-vdW-DF2; 43, 42, 41 and 53% in RPBE; 4, 5, 35 and 24% in ωB97M-V.", "Energies are electronic ones, extrapolated to no smearing, with no zero-point, thermal or entropy terms and no spin–orbit coupling. They hold for this slab and coverage, and the slab's size wasn't varied for this case.", "These are differences between minima. No barrier was calculated, nor any decomposition of the ligands, and each gas is the one written molecule, though some would condense or form larger ones."], "doubts": ["Some of these results are doubtful; see the notes after them."], "values": [{"quantity": "energy to take up the last ligand from its acid", "definition": "[the surface with 1 Cl on its Sc atom and 1 F fewer] + HCl → [the surface with 2 Cl on its Sc atom and 2 F fewer] + HF", "eV": {"r²SCAN+rVV10": 0.07, "HSE06-D3(BJ)": 0.1, "rev-vdW-DF2": 0.23, "RPBE": 0.62, "ωB97M-V": 0.06}, "agreement": "The 4 methods with dispersion agree on the sign, and span 0.17 eV. RPBE, without dispersion, has the same sign as r²SCAN+rVV10."}, {"quantity": "energy for the atom to leave with its ligands", "definition": "[the surface with 2 Cl on its Sc atom and 2 F fewer] → [the surface without its Sc atom and 3 F] + ScFCl₂", "eV": {"r²SCAN+rVV10": 5.17, "HSE06-D3(BJ)": 5.52, "rev-vdW-DF2": 4.75, "RPBE": 3.94, "ωB97M-V": 5.29}, "agreement": "The 4 methods with dispersion agree on the sign, and span 0.77 eV, or 15% of r²SCAN+rVV10's value. RPBE, without dispersion, has the same sign as r²SCAN+rVV10."}, {"quantity": "energy for the atom to leave as its plain halide", "definition": "[the starting surface] → [the surface without its Sc atom and 3 F] + ScF₃", "eV": {"r²SCAN+rVV10": 5.04, "HSE06-D3(BJ)": 5.53, "rev-vdW-DF2": 4.78, "RPBE": 4.57, "ωB97M-V": 5.09}, "agreement": "The 4 methods with dispersion agree on the sign, and span 0.75 eV, or 15% of r²SCAN+rVV10's value. RPBE, without dispersion, has the same sign as r²SCAN+rVV10."}, {"quantity": "energy of the whole removal from this site", "definition": "[the starting surface] + 2 HCl → [the surface without its Sc atom and 3 F] + ScFCl₂ + 2 HF", "eV": {"r²SCAN+rVV10": 5.28, "HSE06-D3(BJ)": 5.66, "rev-vdW-DF2": 5.11, "RPBE": 4.88, "ωB97M-V": 5.33}, "agreement": "The 4 methods with dispersion agree on the sign, and span 0.55 eV, or 10% of r²SCAN+rVV10's value. RPBE, without dispersion, has the same sign as r²SCAN+rVV10."}, {"quantity": "energy of the vacancy's healing", "definition": "[the surface without its Sc atom and 3 F] → [the surface without its Sc atom and 3 F, with its other metal atoms free to change sites]", "eV": {"r²SCAN+rVV10": -0.47, "HSE06-D3(BJ)": -0.46, "rev-vdW-DF2": -0.44, "ωB97M-V": -0.5}}, {"quantity": "energy of the whole removal from the bulk crystal", "definition": "[one Sc atom's share of the bulk crystal] + 2 HCl → ScFCl₂ + 2 HF", "eV": {"r²SCAN+rVV10": 4.0, "HSE06-D3(BJ)": 3.83, "rev-vdW-DF2": 3.6, "RPBE": 2.79, "ωB97M-V": 4.03}, "agreement": "The 4 methods with dispersion agree on the sign, and span 0.43 eV, or 11% of r²SCAN+rVV10's value. RPBE, without dispersion, has the same sign as r²SCAN+rVV10."}, {"quantity": "energy to take up the last ligand from another reagent", "definition": "[the surface with 1 Cl on its Sc atom and 1 F fewer] + SiCl₄ → [the surface with 2 Cl on its Sc atom and 2 F fewer] + SiFCl₃", "eV": {"r²SCAN+rVV10": -0.48, "HSE06-D3(BJ)": -0.34, "rev-vdW-DF2": -0.25, "RPBE": 0.16, "ωB97M-V": -0.46}, "agreement": "The 4 methods with dispersion agree on the sign, and span 0.23 eV, or 48% of r²SCAN+rVV10's value. RPBE, without dispersion, has the opposite sign to r²SCAN+rVV10."}, {"quantity": "energy of the whole removal from this site by that reagent", "definition": "[the starting surface] + 2 SiCl₄ → [the surface without its Sc atom and 3 F] + ScFCl₂ + 2 SiFCl₃", "eV": {"r²SCAN+rVV10": 4.19, "HSE06-D3(BJ)": 4.79, "rev-vdW-DF2": 4.16, "RPBE": 3.96, "ωB97M-V": 4.29}, "agreement": "The 4 methods with dispersion agree on the sign, and span 0.63 eV, or 15% of r²SCAN+rVV10's value. RPBE, without dispersion, has the same sign as r²SCAN+rVV10."}], "notes": ["The energies of leaving and removal are to the vacancy at the atom's own site. Adding the energy of healing gives them once its neighbours have moved. The healed form includes a wider rearrangement of the slab."], "states": {"about": "All of these are r²SCAN+rVV10's, unless a key names another method. An atom's number is its place in the cell, and a bonded neighbour is any atom within about 1.3 times the sum of the covalent radii. A slab's gap and edges are those of the whole thin slab at its k-points, surface states and underside included, so they aren't the material's own. Where a molecule has no bound empty level, its LUMO is a state of its box. The dipole is the whole cell's, and is positive where its positive end is on top. Numbers differ from state to state. Positions are those of the reacting atom, its ligands and their bonded neighbours, or of the atoms around a vacancy, with the vacuum along +z.", "each": [{"state": "the starting surface", "formula": "Sc₃₀F₉₀", "bonded_neighbours_Å": {"Sc23": "F70 1.92, F97 1.98, F98 1.99, F99 1.99, F92 1.99"}, "bonds_that_tie_it_to_the_surface_Å": {"Sc23": [1.92, 1.98, 1.99, 1.99, 1.99]}, "bader_charges_e": {"Sc23": 2.27}, "gap_eV": {"r²SCAN+rVV10": 5.96, "HSE06-D3(BJ)": 7.66}, "band_edges_from_the_vacuum_eV": {"r²SCAN+rVV10": {"highest_filled": -10.08, "lowest_empty": -4.12}, "HSE06-D3(BJ)": {"highest_filled": -11.18, "lowest_empty": -3.52}}, "dipole_e_Å": 0.01, "positions_Å": "Sc23 8.91 1.27 15.91; F70 8.82 1.41 13.99; F92 10.78 0.63 16.08; F97 9.55 3.12 16.28; F98 7.06 1.87 16.30; F99 8.31 -0.61 16.11"}, {"state": "the surface with 1 Cl on its Sc atom and 1 F fewer", "formula": "Sc₃₀ClF₈₉", "other_starts_relaxed_by_dft_lie_higher_by_eV": [0.05, 0.16, 0.24], "bonded_neighbours_Å": {"Sc23": "F70 1.98, F98 2.00, F92 2.00, F97 2.05, F99 2.08, Cl120 2.66"}, "bonds_that_tie_it_to_the_surface_Å": {"Sc23": [1.98, 2.0, 2.0, 2.05, 2.08]}, "ligands'_bonds_to_metal_atoms_Å": ["Cl: Cl120–Sc23 2.66, Cl120–Sc24 2.51"], "rise_from_its_starting_place_Å": 0.0, "bader_charges_e": {"Sc23": 2.26, "Cl120": -0.7}, "gap_eV": {"r²SCAN+rVV10": 4.98, "HSE06-D3(BJ)": 6.32}, "dipole_e_Å": 0.19}, {"state": "the surface with 2 Cl on its Sc atom and 2 F fewer", "formula": "Sc₃₀Cl₂F₈₈", "other_starts_relaxed_by_dft_lie_higher_by_eV": [0.24, 0.29, 0.34, 0.38], "bonded_neighbours_Å": {"Sc23": "F70 1.98, F97 1.99, F98 2.00, F92 2.04, Cl120 2.60, Cl119 2.62"}, "bonds_that_tie_it_to_the_surface_Å": {"Sc23": [1.98, 1.99, 2.0, 2.04]}, "ligands'_bonds_to_metal_atoms_Å": ["Cl: Cl119–Sc23 2.62, Cl119–Sc30 2.51", "Cl: Cl120–Sc23 2.60, Cl120–Sc26 2.59"], "rise_from_its_starting_place_Å": 0.01, "bader_charges_e": {"Sc23": 2.22, "Cl119": -0.7, "Cl120": -0.73, "sum over the ligands": -1.43}, "gap_eV": {"r²SCAN+rVV10": 4.95, "HSE06-D3(BJ)": 6.3}, "band_edges_from_the_vacuum_eV": {"r²SCAN+rVV10": {"highest_filled": -8.63, "lowest_empty": -3.68}, "HSE06-D3(BJ)": {"highest_filled": -9.33, "lowest_empty": -3.04}}, "dipole_e_Å": 0.41, "positions_Å": "Sc23 9.26 1.15 15.91; Sc26 4.70 2.69 16.04; Sc30 12.66 0.02 16.05; F70 8.68 1.39 14.04; F92 10.99 0.55 15.01; F97 9.82 3.05 16.04; F98 8.51 -0.70 15.99; Cl119 10.98 0.62 17.82; Cl120 7.00 1.90 16.94"}, {"state": "HCl", "formula": "HCl", "bonded_neighbours_Å": {"H1": "Cl2 1.28"}, "bader_charges_e": {"H1": 0.29, "Cl2": -0.29}}, {"state": "HF", "formula": "HF", "bonded_neighbours_Å": {"H1": "F2 0.92"}, "bader_charges_e": {"H1": 0.72, "F2": -0.72}}, {"state": "the surface without its Sc atom and 3 F", "formula": "Sc₂₉F₈₇", "other_starts_relaxed_by_dft_lie_higher_by_eV": [0.4, 0.5, 0.62, 0.79], "bonded_neighbours_Å": {"Sc13": "F39 1.91, F69 2.00, F68 2.00, F70 2.00, F61 2.01", "Sc25": "F100 1.99, F109 2.03, F77 2.04, F90 2.04, F99 2.08, F101 2.21", "Sc23": "F97 2.00, F108 2.01, F95 2.02, F71 2.03, F92 2.11, F96 2.16", "Sc24": "F74 1.98, F98 2.00, F94 2.00, F108 2.13, F97 2.13, F99 2.14", "Sc28": "F86 2.00, F105 2.01, F106 2.03, F89 2.04, F109 2.11, F100 2.14", "F95": "Sc23 2.02, Sc22 2.11", "F90": "Sc25 2.04, Sc29 2.09"}, "gap_eV": {"r²SCAN+rVV10": 5.6, "HSE06-D3(BJ)": 7.32}, "dipole_e_Å": 0.18, "positions_Å": "Sc13 8.92 1.25 11.89; Sc23 7.74 -3.77 15.88; Sc24 6.18 -6.68 15.83; Sc25 3.96 2.60 15.89; Sc28 1.01 4.07 15.81; F90 2.55 1.25 15.30; F95 9.05 -5.18 15.27"}, {"state": "ScFCl₂", "formula": "ScCl₂F", "bonded_neighbours_Å": {"Sc1": "F2 1.82, Cl3 2.29, Cl4 2.29"}, "bader_charges_e": {"Sc1": 2.04, "F2": -0.69, "Cl3": -0.68, "Cl4": -0.68}, "homo_lumo_gap_eV": {"r²SCAN+rVV10": 4.52, "HSE06-D3(BJ)": 5.47}, "positions_Å": "Sc1 8.08 7.54 8.06; F2 8.20 6.71 6.45; Cl3 6.51 6.81 9.56; Cl4 9.49 9.29 8.52"}, {"state": "ScF₃", "formula": "ScF₃", "bonded_neighbours_Å": {"Sc1": "F3 1.84, F4 1.84, F2 1.84"}, "bader_charges_e": {"Sc1": 2.16, "F4": -0.72}}, {"state": "the surface without its Sc atom and 3 F, with its other metal atoms free to change sites", "formula": "Sc₂₉F₈₇", "other_starts_relaxed_by_dft_lie_higher_by_eV": [0.77, 0.79, 0.99, 1.0, 1.0, 1.1, 1.26], "bonded_neighbours_Å": {"Sc29": "F69 1.92, F96 1.96, F97 2.02, F91 2.02, F95 2.12", "F95": "Sc22 2.11, Sc29 2.12", "F69": "Sc29 1.92, Sc13 2.10", "F97": "Sc29 2.02, Sc23 2.17", "F96": "Sc29 1.96, Sc25 2.12", "F91": "Sc29 2.02, Sc26 2.12", "Sc26": "F81 1.95, F103 2.03, F104 2.04, F98 2.08, F109 2.09, F91 2.12", "Sc21": "F63 1.96, F105 2.04, F93 2.07, F107 2.10, F108 2.10, F92 2.10"}, "gap_eV": {"r²SCAN+rVV10": 5.53, "HSE06-D3(BJ)": 7.13}, "dipole_e_Å": 1.14}, {"state": "SiCl₄", "formula": "SiCl₄", "bonded_neighbours_Å": {"Si1": "Cl3 2.02, Cl2 2.02, Cl5 2.02, Cl4 2.02"}, "bader_charges_e": {"Si1": 3.03, "Cl5": -0.76}}, {"state": "SiFCl₃", "formula": "SiCl₃F", "bonded_neighbours_Å": {"Si1": "F2 1.57, Cl3 2.01, Cl4 2.01, Cl5 2.01"}, "bader_charges_e": {"Si1": 3.14, "F2": -0.86, "Cl5": -0.76}}]}, "notes_on_the_results": {"doubts": ["In the surface without its Sc atom and 3 F, 3 atoms that lay over 6 Å from the site have moved by over 0.9 Å, so its energy includes a wider rearrangement, and may depend on the cell.", "Against the bulk crystal the vacancy costs 1.28 eV in r²SCAN+rVV10 but 1.83 in HSE06-D3(BJ), so its form may be peculiar to the former."]}, "run_times": ["r²SCAN+rVV10 relaxation in our DFT code, with the learned potential PET-MAD choosing the steps, 24 runs (116 to 120 atoms): 44 to 144 s each on 16 vCPUs (AMD EPYC, AMD EPYC 9755, Intel Xeon).", "r²SCAN+rVV10 single point in our DFT code, with a search for lower electronic states, 24 runs (116 to 120 atoms): 87 to 249 s each on 16 vCPUs (AMD EPYC, AMD EPYC 9755, Intel Xeon).", "search for low forms with the learned potential PET-MAD and D3(BJ), 5 runs (116 to 120 atoms): 970 to 2,608 s each on 16 vCPUs (AMD EPYC, Intel Xeon).", "search for low forms with the learned potential PET-MAD and D3(BJ), 3 runs (116 to 120 atoms): 1,536 to 3,007 s each on 32 vCPUs (AMD EPYC).", "rev-vdW-DF2 single point in our DFT code, with a search for lower electronic states, 5 runs (116 to 120 atoms): 55 to 143 s each on 16 vCPUs (AMD EPYC, AMD EPYC 9755).", "RPBE single point in our DFT code, with a search for lower electronic states, 5 runs (116 to 120 atoms): 38 to 95 s each on 16 vCPUs (AMD EPYC, AMD EPYC 9755, Intel Xeon).", "HSE06-D3(BJ) single point in our DFT code, with a search for lower electronic states, 4 runs (116 to 120 atoms): 18 to 31 s each on one H100.", "ωB97M-V single point in our DFT code, with a search for lower electronic states, 2 runs (120 atoms): 54 to 58 s each on one H200.", "HSE06-D3(BJ) single point in our DFT code, with a search for lower electronic states (120 atoms): 16 s on one H200.", "ωB97M-V single point in our DFT code, with a search for lower electronic states, 3 runs (116 to 120 atoms): 52 to 60 s each on one H100.", "search for a molecule's low forms with the learned potential OrbMol-v2, 6 runs (2 to 5 atoms): 9 to 18 s each on 8 vCPUs (AMD EPYC).", "r²SCAN+rVV10 relaxation of a molecule in our DFT code, with the learned potential OrbMol-v2 choosing the steps, 6 runs (2 to 5 atoms): 12 to 29 s each on 16 vCPUs (AMD EPYC, Intel Xeon).", "r²SCAN+rVV10 single point of a molecule in our DFT code, with a search for lower electronic states, 6 runs (2 to 5 atoms): 31 to 140 s each on 8 vCPUs (AMD EPYC, Intel Xeon).", "rev-vdW-DF2 single point of a molecule in our DFT code, with a search for lower electronic states, 6 runs (2 to 5 atoms): 18 to 88 s each on 8 vCPUs (AMD EPYC, Intel Xeon).", "RPBE single point of a molecule in our DFT code, with a search for lower electronic states, 6 runs (2 to 5 atoms): 9 to 41 s each on 8 vCPUs (AMD EPYC, Intel Xeon).", "HSE06-D3(BJ) single point of a molecule in our DFT code, with a search for lower electronic states, 6 runs (2 to 5 atoms): 17 to 78 s each on 8 vCPUs (AMD EPYC, Intel Xeon).", "ωB97M-V single point of a molecule in our DFT code, with a search for lower electronic states, 6 runs (2 to 5 atoms): 60 to 240 s each on 8 vCPUs (AMD EPYC, Intel Xeon).", "r²SCAN+rVV10 single point of the bulk crystal in our DFT code, with a search for lower electronic states (4 atoms): 5 s on 16 vCPUs (AMD EPYC).", "rev-vdW-DF2 single point of the bulk crystal in our DFT code, with a search for lower electronic states (4 atoms): 4 s on 16 vCPUs (AMD EPYC).", "RPBE single point of the bulk crystal in our DFT code, with a search for lower electronic states (4 atoms): 5 s on 16 vCPUs (AMD EPYC).", "HSE06-D3(BJ) single point of the bulk crystal in our DFT code, with a search for lower electronic states (4 atoms): 13 s on one H200.", "ωB97M-V single point of the bulk crystal in our DFT code, with a search for lower electronic states (4 atoms): 16 s on one H200."]}